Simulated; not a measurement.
{"formula": "W9CoAl3C3", "space_group": "P6_3/mmc", "property": "orbital make-up of the electronic states", "method": {"name": "r²SCAN, with Löwdin's projections of the states", "program": "our DFT code", "known_error": "In our tests on 61 crystals, our DFT code and VASP agreed within 0.05 eV on a centre and 1 point on a share nine times in ten, but another choice of orbitals often changes a share by 10 to 60% of itself, and typically moves a centre by 0.1 eV, or by 0.3 for an early metal's d and 0.7 for a metal's p."}, "notes": ["Our DFT code projects the states on free atoms' orbitals, made orthogonal by Löwdin's method, and our own script averages over energy, so counts and shares are approximate.", "A shell's centre is the mean energy of the middle 80% of its filled states, over all its element's atoms, and its marks are the means around their 10% and 90% points. Its count includes its share of the bonds, so a formally empty shell has one too.", "Energies are from the Fermi level, and states are counted down to −12 eV, or −17 for W 5d, Al 3p and C 2p. A shell may have gaps between its marks, so its centre is a mean and needn't be a level. Weight in a distant band can pull a mark far out, and the centre too.", "Densities of states are of both spins, and are converged to about 5%, except beside narrow peaks and in dips. Those at the Fermi level are averaged over about 0.1 eV, so beside a steep edge they take in its tail.", "The rest of the states lies in shells that aren't named, such as most elements' outer s, or in no orbital, as between the atoms. Most metals' empty p shells aren't projected on, so their neighbours' counts and shares take in part of that weight.", "These states are calculated without spin–orbit coupling, which would split W 5d.", "The remaining notes are on the crystal's structure and ground state.", "r²SCAN puts the magnetic metals Cr, Fe and Co too low in energy beside many of their compounds, so one that has been made can seem unstable, most of all where that element is among its competing phases.", "r²SCAN can give a metal moments that are too large, or that the real one lacks, and can choose the wrong order."], "values": {"filled_shells": {"W 5d": {"electrons_per_atom": 4.9, "centre_eV": -3.47, "lower_mark_eV": -7.3, "upper_mark_eV": -0.8}, "Co 3d": {"electrons_per_atom": 7.9, "centre_eV": -2.31, "lower_mark_eV": -4.1, "upper_mark_eV": -0.7}, "Al 3p": {"electrons_per_atom": 2.4, "centre_eV": -4.3, "lower_mark_eV": -8.1, "upper_mark_eV": -1.6}, "C 2p": {"electrons_per_atom": 3.3, "centre_eV": -5.86, "lower_mark_eV": -7.9, "upper_mark_eV": -3.1}}, "states_at_the_fermi_level_per_eV_per_atom": 0.44, "mean_states_per_eV_per_atom_in_ranges_from_the_fermi_level": {"−1.5 to 0 eV": 0.51, "−0.3 to 0 eV": 0.41, "0 to 0.3 eV": 0.49, "0 to 1.5 eV": 0.59}, "shares_at_the_fermi_level_percent": {"W 5d": 78, "Co 3d": 11, "C 2p": 3, "Al 3p": 3, "the rest": 6}, "states_at_the_fermi_level_per_eV_per_atom_of_its_element": {"W 5d": 0.61, "Co 3d": 0.78, "Al 3p": 0.06, "C 2p": 0.074}}, "structure": {"cell": {"a": 7.904, "c": 7.801}, "sites": [["W", "6h", 0.4485, 0.897, 0.25], ["W", "12k", 0.2027, 0.4054, 0.5704], ["Co", "2a", 0, 0, 0], ["Al", "6h", 0.1102, 0.2204, 0.25], ["C", "6g", 0.5, 0, 0]], "relaxed_in": "r²SCAN", "starting_structure": "a calculated one from the Open Quantum Materials Database"}, "ground_state": {"method": "r²SCAN", "program": "our DFT code", "energy_above_hull_meV_per_atom": 73, "magnetic_order": "antiferromagnetic"}, "notes_on_the_results": {"notes": ["Within 1.5 eV of the Fermi level the density of states, per eV and atom and averaged over about 0.1 eV, is highest (0.88) at the upper end of that range. Within 1.5 eV of the Fermi level it is lowest (0.37) at −0.90 eV."]}, "run_times": {"this_property": ["Our DFT code, r²SCAN single point with density of states (32 atoms, 5×5×5 k-mesh, 900-point k-mesh for the density of states, spin-polarised): 5.8 min on 16 vCPUs (Intel Xeon)."]}}